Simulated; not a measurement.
{"formula": "Zn4MnS5", "space_group": "Cm", "property": "surface energy and band edges", "of": {"face": "(5 1 0)", "terminations": ["Zn4MnS5, with Zn4MnS5 at 1.92 Å beneath it as cut", "Zn4MnS5, with Zn4MnS5 at 1.92 Å beneath it as cut"]}, "method": {"name": "r²SCAN on a slab, with HSE06 for the band edges that are marked so", "program": "dft", "known_error": "Magnets with a gap are untested, and on ten faces of other crystals ionisation energies were on average 0.8 eV too low in r²SCAN and 0.4 eV off in HSE06, and up to 1.7 and 1.1 too low."}, "notes": ["The slab was started in the crystal's magnetic order, and no other was tried at the face.", "The moments are sizes, for each element's outermost atoms, however deep those lie. Each is within a sphere whose radius is about 0.4 of its atom's shortest bond, so a change in that bond at the face changes the value by that alone.", "The cut breaks 7.7 Zn–S (2.33 to 2.34 Å) and 1.9 Mn–S (2.39 to 2.41 Å) bonds per nm², for the two new faces together.", "The slab's two sides end in the same planes, but their atoms may lie differently, so its energy and stress are their means, and any pair of numbers has one for each.", "The slab's atoms weren't shaken in DFT, so any distortion that orders the orbitals at the face may have been missed. In our tests with a U on six faces whose ions have a choice of orbitals, shaking lowered two surface energies, by 12 and 23%.", "The slab is bare and stoichiometric. A learned potential (PET-OMat) chose its cut and starting positions, from which r²SCAN relaxed it, with its middle held. A reconstruction may have been missed.", "The remaining notes are on the crystal's structure and ground state.", "r²SCAN can choose the wrong magnetic order, or give one to a crystal that really has none."], "caution": "The crystal's structure or ground state is in some doubt; see the notes after the results.", "structure": {"cell": {"a": 12.731, "b": 3.821, "c": 9.411, "beta": 119.36}, "sites": [["Zn", "2a", 0, 0, 0], ["Zn", "2a", 0.1998, 0, 0.7963], ["Zn", "2a", 0.403, 0, 0.606], ["Zn", "2a", 0.6042, 0, 0.4028], ["Mn", "2a", 0.8016, 0, 0.2006], ["S", "2a", 0.0068, 0, 0.2525], ["S", "2a", 0.1969, 0, 0.0427], ["S", "2a", 0.4002, 0, 0.8524], ["S", "2a", 0.6003, 0, 0.6488], ["S", "2a", 0.804, 0, 0.4582]], "relaxed_in": "r²SCAN", "starting_structure": "a guess, made by putting other elements into another crystal's structure, and relaxing or resizing it with learned potentials", "slab": {"atoms": 180, "thickness_A": 17.3, "surface_cell": {"a": 12.71, "b": 16.71, "gamma": 101.7}}}, "values": {"mean_surface_energy_J_per_m2": 0.57, "ionisation_energy_eV": [6.09, 6.14], "electron_affinity_eV": [3.51, 3.56], "ionisation_energy_hse06_eV": [6.65, 6.69], "electron_affinity_hse06_eV": [3.29, 3.33], "mean_tensile_surface_stress_averaged_over_directions_N_per_m": 0.2, "outer_atoms_move_out_from_slab_middle_A": [{"S": 0.12, "Zn": -0.45, "Mn": -0.36}, {"S": 0.12, "Zn": -0.45, "Mn": -0.34}], "moment_within_spheres_of_topmost_atoms_μB": [{"Mn": 4.13}, {"Mn": 4.15}], "their_moment_within_spheres_in_the_crystal_μB": [{"Mn": 4.14}, {"Mn": 4.14}]}, "ground_state": {"method": "r²SCAN", "program": "dft", "energy_above_hull_meV_per_atom": 9, "magnetic_order": "antiferromagnetic"}, "notes_on_the_results": {"notes": ["The remaining notes are on the crystal's structure and ground state.", "Without a U, the gap in r²SCAN of a compound with moments on an open d shell can be several times too narrow."]}, "run_times": {"this_property": ["The learned potential PET-OMat, first guess at the structure, which DFT may not use (20 atoms): 8 s on 4 vCPUs (Intel Xeon).", "The learned potential PET-OMat, screening and relaxations of candidate slabs, 7 runs: from 9 s (at most 96 atoms) to 5.5 min (at most 96 atoms, 12 faces) on 16 vCPUs, summing to 10 min.", "r²SCAN relaxation in a fixed cell, 6 runs (spin-polarised, cell with vacuum): from 3.4 min (120 atoms, 2 k-points, 4 steps) to 13 min (180 atoms, 4 k-points, 4 steps) on 16 vCPUs (Intel Xeon), summing to 39 min.", "r²SCAN single point, 20 runs (spin-polarised): from 15 s (20 atoms, 52 k-points) to 55 min (60 atoms, 56 k-points, cell with vacuum) on 16 vCPUs, summing to 2.6 h.", "r²SCAN single point with band energies, 4 runs (spin-polarised): from 21 s (20 atoms, 24 k-points, bands at 1 k-point) to 33 min (180 atoms, 4 k-points, bands at 14 k-points, cell with vacuum) on 16 vCPUs (Intel Xeon), summing to 82 min.", "HSE06 single point with band energies (20 atoms, 24 k-points, bands at 1 k-point, spin-polarised): 83 s on 16 vCPUs (Intel Xeon).", "HSE06 single point, 3 runs (120 atoms, spin-polarised, cell with vacuum): from 3.6 min (1 k-point) to 11 min (2 k-points) on 16 vCPUs, summing to 22 min.", "Together these used 83 vCPU-hours.", "These runs were for 5 cuts of its faces together."]}}